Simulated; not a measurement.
{"formula": "Cu3InTiSe4", "space_group": "P2_1/m", "property": "effective masses", "method": {"name": "r²SCAN without spin–orbit coupling or phonons, as the bare bands' conductivity masses, averaged over each edge's carriers at 300 K", "program": "The DFT code and BoltzTraP2 26.3.1", "known_error": "In our tests against HSE06 with spin–orbit coupling, r²SCAN's mean masses were 8% off for the electrons of 12 semiconductors and 13% off for the holes of nine, which were mostly too light."}, "notes": ["A carrier's mass is the harmonic mean over directions.", "The distance to the next band is the least at one k-point, among the states within 0.1 eV of the edge.", "Coordinates of k are in the reciprocal axes of the conventional cell.", "The remaining notes are on the crystal's structure and ground state.", "r²SCAN puts Cu's and Ag's filled d levels too high, so such a compound's gap is typically 0.6 to 1.1 eV too narrow, and can close."], "caution": "The crystal's structure or ground state is in some doubt; see the notes after the results.", "values": {"electron_mass_mₑ": 1.2, "electron_masses_by_direction_mₑ": {"at 16° from a": 0.81, "along b": 1.1, "at 16° from the normal to the ab plane": 2.9}, "electron_density_of_states_mass_mₑ": 2.6, "effective_density_of_conduction_states_at_300_K_per_cm3": 1.1e+20, "conduction_bottom_at": "near k = (0, 0.3, 0.48)", "distance_to_the_next_conduction_band_eV": 0.02, "hole_mass_mₑ": 0.9, "hole_masses_by_direction_mₑ": {"along b": 0.52, "along a": 0.77, "normal to the ab plane": 10}, "hole_density_of_states_mass_mₑ": 1.9, "effective_density_of_valence_states_at_300_K_per_cm3": 6.5e+19, "valence_top_at": "near k = (0.41, 0, −0.67)", "distance_to_the_next_valence_band_eV": 0.01}, "structure": {"cell": {"a": 5.744, "b": 7.668, "c": 9.911, "beta": 108.41}, "sites": [["Cu", "2e", 0.1417, 0.25, 0.2961], ["Cu", "4f", 0.2781, 0.01, 0.4969], ["In", "2e", 0.0981, 0.25, 0.8882], ["Ti", "2e", 0.6359, 0.25, 0.2829], ["Se", "2e", 0.7827, 0.25, 0.0868], ["Se", "2e", 0.9807, 0.25, 0.507], ["Se", "4f", 0.3894, 0.5075, 0.2786]], "relaxed_in": "r²SCAN", "starting_structure": "a calculated one from the Open Quantum Materials Database"}, "ground_state": {"method": "r²SCAN", "program": "dft", "energy_above_hull_meV_per_atom": 105, "magnetic_order": "none"}, "notes_on_the_results": {"notes": ["The remaining notes are on the crystal's structure and ground state.", "The crystal's relaxation moved far from the starting structure."]}, "run_times": {"this_property": ["r²SCAN single point with band energies, 6 runs (18 atoms, 24 k-points): from 18 s (bands at 52 k-points) to 52 s (bands at 320 k-points) on 16 vCPUs, summing to 3.7 min.", "r²SCAN single point with band energies (18 atoms, 24 k-points, bands at 2 k-points): 26 s on 4 vCPUs (Intel Xeon).", "BoltzTraP2, band interpolation and Boltzmann transport (18 atoms, 9 bands, 800 irreducible k-points): 26 s on 4 vCPUs (AMD EPYC).", "Together these used 63 vCPU-minutes."]}}